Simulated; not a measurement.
{"formula": "SrAlSnH", "space_group": "P3m1", "property": "spin–orbit splittings at the band edges", "method": {"name": "r²SCAN with spin–orbit coupling", "program": "our DFT code", "known_error": "In our tests on 11 semiconductors with no atom heavier than tellurium, r²SCAN's split-off energies were typically 5% under the measured ones (in Carrier and Wei, arXiv:cond-mat/0403409), while its gaps are usually too narrow, and its spin splittings have had only one test against measurement (Sakano et al., arXiv:1205.3005)."}, "notes": ["The bands, and so the gap, were made self-consistent with spin–orbit coupling, with no atom moved.", "The remaining notes are on the crystal's structure and ground state.", "With spin–orbit coupling a gap in r²SCAN is usually too narrow, so it needn't be nearer the real one than the gap without."], "values": {"r²SCAN_gap_without_the_coupling_eV": 0.87, "r²SCAN_gap_with_the_coupling_eV": 0.73, "valence_top_at": "A", "conduction_bottom_at": "M", "valence_split_off_energy_eV": 0.37, "valence_spin_splitting_meV": 0, "valence_spin_splitting_coefficient_α_eV_Å": "under 0.05", "conduction_spin_splitting_meV": 0, "conduction_spin_splitting_coefficient_α_eV_Å": 0.11}, "structure": {"cell": {"a": 4.495, "c": 5.127}, "sites": [["Sr", "1a", 0, 0, 0], ["Al", "1b", "1/3", "2/3", 0.4265], ["Sn", "1c", "2/3", "1/3", 0.5538], ["H", "1b", "1/3", "2/3", 0.0913]], "relaxed_in": "r²SCAN", "starting_structure": "a calculated one, made by putting other elements into a structure from the Materials Project or the Crystallography Open Database and relaxing it with the learned potential PET-OMat"}, "ground_state": {"method": "r²SCAN", "program": "our DFT code", "energy_above_hull_meV_per_atom": 0, "magnetic_order": "none"}, "repeats": [{"of": "a study of the band edges with spin–orbit coupling", "report": ["VASP calculated the crystal again in r²SCAN with spin–orbit coupling, self-consistently and with no atom moved. VASP's levels were taken at the k-points of our DFT code's edges. The bands without the coupling are our DFT code's, and so is the finding of which levels have opposed spins.", "Band gap with the coupling: 0.73 eV, indirect, from A to M.", "Without the coupling, the valence edge at A has three levels within 269 meV. With it, the second pair of levels there lies 177 meV lower than the first, and the third 515 meV lower. That fits one threefold level which the crystal field has split, with a split-off energy of 357 meV, though the levels' orbitals weren't examined.", "Without the coupling, the conduction edge isn't a threefold level that lies clear of the other bands, so it gets no split-off energy.", "Spins at the valence edge: the band's two branches lie within 1 meV of each other. Near A they have no splitting that is linear in k, or one with a coefficient under 0.05 eV Å. The fit gives about 0.015, which is too small for this tool to resolve.", "Spins at the conduction edge: the band's two branches lie within 1 meV of each other. Near M they part by 2αk, with a linear coefficient α of 0.10 eV Å roughly along [0 1 0], under 0.05 roughly along [1 0 3], and next to nothing at right angles to both."]}], "notes_on_the_results": {"notes": ["Without the coupling, the valence edge at A has three levels within 269 meV. With it, the second pair of levels there lies 179 meV lower than the first, and the third 526 meV lower. That fits one threefold level which the crystal field has split, with a split-off energy of 368 meV, though the levels' orbitals weren't examined.", "Without the coupling, the conduction edge isn't a threefold level that lies clear of the other bands, so it gets no split-off energy.", "Spins at the valence edge: the band's two branches lie within 1 meV of each other. Near A they have no splitting that is linear in k, or one with a coefficient under 0.05 eV Å. The fit gives about 0.009, which is too small to be resolved here.", "Spins at the conduction edge: the band's two branches lie within 1 meV of each other. Near M they part by 2αk, with a linear coefficient α of 0.11 eV Å along [0 1 0], under 0.05 roughly along [2 1 3], and next to nothing at right angles to both. The spins mix Rashba's pattern with Dresselhaus's. Their component along any one axis makes up at most 86% of their squared length, with each direction of k weighted by its splitting squared. The points that are equivalent to it, or nearly, have other axes, and over them all the share is 48%. Rashba's pattern makes up 32% of the spins' squared length, with the same weights.", "The remaining notes are on the crystal's structure and ground state.", "At its size, the gap in r²SCAN is typically 20 to 40% too narrow, by our tests, and can be under half the real one."]}, "run_times": {"this_property": ["Our DFT code, r²SCAN+SOC single point with band energies (4 atoms, 180 k-points, with a search for the band edges over many further k-points): 8 s on 16 vCPUs (Intel Xeon)."]}}